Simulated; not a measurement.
{"formula": "Ca6RhPt", "space_group": "Amm2", "property": "one free layer's structure and bands, and the energy to peel it off the crystal", "method": {"name": "r²SCAN+rVV10", "program": "dft", "known_error": "In our tests its exfoliation energies lay within the wide scatter of measurements for three crystals and 35% under the one measurement for a fourth, and of gapless layers only graphene has been compared, whose work function it put 0.3 eV too low."}, "notes": ["The layer's values leave out spin–orbit coupling.", "The layer was relaxed with about 14 Å of vacuum between its images, keeping its symmetry, and wasn't tested for distortions or unstable vibrations. Its cell is converged to about 0.3% by its stress, with any steps made between relaxations in fixed cells.", "The space group and the ground state are the bulk crystal's, as are the sizes of the errors in the later notes, though their warnings about the method hold for the layer too."], "caution": "Some of these results are doubtful; see the notes after them.", "structure": {"free_layer": {"layer_group_in_its_standard_setting": "pmm2", "cell": {"a": 4.02, "b": 9.363, "gamma": 90.0}, "columns": ["element", "x", "y", "height_Å"], "atoms": [["Ca", 0.0, 0.0, -2.131], ["Ca", 0.5, 0.3187, -1.268], ["Ca", 0.5, 0.6813, -1.268], ["Ca", 0.0, 0.1776, 1.196], ["Ca", 0.0, 0.8224, 1.196], ["Ca", 0.5, 0.5, 2.131], ["Rh", 0.5, 0.0, -0.207], ["Pt", 0.0, 0.5, 0.143]], "relaxed_in": "r²SCAN+rVV10"}, "bulk_crystal": {"cell": {"a": 9.374, "b": 4.061, "c": 12.547}, "sites": [["Ca", "2a", 0, 0, 0], ["Ca", "2b", 0.5, 0, 0.1616], ["Ca", "4c", 0.1796, 0, 0.7326], ["Ca", "4c", 0.3149, 0, 0.432], ["Rh", "2a", 0, 0, 0.3384], ["Pt", "2b", 0.5, 0, 0.8271]], "relaxed_in": "r²SCAN+rVV10", "starting_structure": "a calculated one from the Open Quantum Materials Database"}}, "values": {"exfoliation_energy_meV_per_Å2": 57.0, "exfoliation_energy_meV_per_atom": 271, "layer_band_gap_eV": 0.0, "layer_states_at_fermi_level_per_eV_per_atom": 0.44, "layer_work_function_eV": 3.02, "layer_magnetic_order": "none", "layer_thickness_between_outermost_nuclei_Å": 4.26, "layer_strain_when_freed_percent": {"least": -1.0, "greatest": -0.1}, "layer_spacing_in_the_crystal_Å": 6.27, "shortest_contact_between_layers_Å": 3.93}, "ground_state": {"method": "r²SCAN+rVV10", "program": "dft", "energy_above_hull_meV_per_atom": 13, "magnetic_order": "none"}, "notes_on_the_results": {"notes": ["Those differ slightly, which adds to the error of any difference between the runs, and can by itself fail a check.", "The shortest contact between the crystal's layers is Ca–Ca, which may be partly a chemical bond, unlike those in the van der Waals crystals of our tests."]}, "run_times": {"this_property": ["r²SCAN+rVV10 single point, 11 runs (8 atoms, 924 k-points): 31 to 59 s each on 16 vCPUs (AMD EPYC), summing to 8.3 min.", "r²SCAN+rVV10 single point, 2 runs (8 atoms, 84 k-points, cell with vacuum): 94 s to 1.7 min each on 4 vCPUs (AMD EPYC).", "r²SCAN+rVV10 single point, 2 runs (8 atoms, 84 k-points, spin-polarised, cell with vacuum): 2.5 to 2.9 min each on 16 vCPUs (AMD EPYC).", "r²SCAN+rVV10 relaxation in a fixed cell, 4 runs (8 atoms, 84 k-points, cell with vacuum): from 70 s (3 steps) to 2.0 min (4 steps) on 16 vCPUs (AMD EPYC), summing to 6.3 min.", "r²SCAN+rVV10 single point with band energies (8 atoms, 84 k-points, bands at 100 k-points, cell with vacuum): 53 s on 16 vCPUs (AMD EPYC).", "Together these used 5.8 vCPU-hours."]}}